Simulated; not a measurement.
{"material": "amorphous SiO₂/largely crystalline HfO₂ with an oxide layer of P", "family": "dipole layers between amorphous silica and largely crystalline hafnia", "design": {"dopant": "P", "codopant": null, "share": 50}, "added_cations_1e14_per_cm2": {"P": 7.26}, "method": "Learned potentials made this structure. NEP89 quenched the two films, and PET-MAD relaxed them, and then, with every mass set to 25 u, melted the middle of the stack at 5000 K, held it at 3200 K for 4.5 ps, cooled it to 1400 K in 9 ps and then to 100 K, and relaxed it. r²SCAN at 500 eV (PAW, Γ point, dipole correction) then relaxed it for up to 12 steps, towards 0.12 eV/Å. Atoms tagged 0 stayed where the potentials put them, and those tagged 2 moved as one body. The undoped stacks' and crystalline oxides' values were calculated beforehand in the DFT code, with the same PAW files. A threshold shift is the vacuum step of a blank, which is the same stack with a layer of HfO₂, less this stack's. In trials with P alone, no chain of bonds joined the silica to the hafnia in 3 of 16 cells. The shift of such a cell is that of two separate faces with the oxide between them, and not of a bonded gate stack.", "check_against_measurements": "This method missed its check: for six elements, differences between mean shifts were 0.32 V off, where 0.25 was allowed and predicting no change gives 0.44. That supports a large change's direction, and not its size. The other quantities are unchecked. No measured shift was compared for P.", "limits": "There is no silicon channel, gate metal or fixed charge, and the layer was put at the interface by hand. The potentials have no explicit long-range electrostatics. PET-MAD's energies favour large dipoles more than r²SCAN's do, so it probably exaggerates differences between layers. The slab's free faces can set its gap. The melt's height is fixed by an assumed volume for each oxide, which the added thickness mostly repeats.", "note": "This is one small glass. Its step scatters from glass to glass by 0.6 to 1.2 V, depending on the layer, so only the mean of many is a prediction. A state's shares are as the DFT code divides it among the atoms, and another division would give other shares.", "zero_of_the_shifts": "The blank only adds HfO₂ to HfO₂, which should shift nothing, yet its vacuum step lies 0.26 ± 0.05 V from that of the stack with no layer, for an unknown cause. So the zero of these shifts is unsure by about that much, and those from the blank were mostly more negative than the measured ones.", "threshold_shift_of_all_cells_V": {"mean": -0.386, "standard_error": 0.126, "cells": 123, "mean_from_the_stack_with_no_layer": -0.117}, "r2SCAN": {"vacuum_step_hafnia_less_silica_eV": -0.492, "slab_gap_eV": 4.153, "highest_filled_state_shares": {"O": 0.93, "Si": 0.0, "Hf": 0.07, "P": 0.0}, "lowest_empty_state_shares": {"O": 0.4, "Si": 0.0, "Hf": 0.6, "P": 0.0}, "threshold_shift_V": -1.028, "largest_force_left_eV_per_angstrom": 0.249, "dopants": {"P": {"effective_coordination_number": 3.81, "oxygen_bond_angstrom": 1.535, "share_of_its_oxygens_on_Si": 0.08, "share_of_its_oxygens_on_Hf": 0.54}}, "Si_O_Si_bridges": 47, "oxygens_on_one_Si": 2, "O_O_bonds": 0}, "structure_from_the_learned_potentials": {"cell_angstrom": [10.5, 10.5, 31.0], "elements": "O Si O Si O O O Si O O Si Si O O Si Si O Si O Si O O O O O O Si O O Si Si O Si O O O O O O O O O Si O Si Si Si Si O O O O O O O O Si Si O O O O Si Si O O Si O O O O Si O O Hf O Hf O O O O O O O Hf Hf O Hf O O O O O O O O O O O Hf O Hf O O O Hf Hf O Hf O Hf O O O O Hf O O O O O Hf Hf Hf O Hf O Hf O O O O O Hf Hf O Hf Hf Hf O Hf O Hf O P O P P P P O O O O O O O O O O O O O P P O P O O O O O", "tags": "1001101011100111000101100011100111001000000110010111100010001011001111101211211111111112221221112222222121112221222121212221111122212112222111221111111111111111111111111111", "positions_angstrom": [[6.274, 1.114, 12.651], [8.084, 5.656, 6.903], [2.458, 1.23, 8.099], [1.302, 2.258, 11.347], [4.051, 5.969, 10.196], [4.621, 7.228, 5.808], [2.121, 3.096, 10.201], [8.967, 0.831, 7.487], [4.178, 7.154, 12.495], [5.846, 7.999, 10.709], [3.473, 3.356, 12.957], [7.81, 8.662, 7.104], [7.625, 8.585, 8.738], [8.45, 6.742, 10.887], [3.229, 6.202, 11.582], [6.582, 9.148, 9.842], [8.011, 5.58, 8.531], [2.859, 3.557, 6.07], [8.404, 7.239, 6.576], [8.414, 6.518, 12.491], [5.014, 1.647, 7.546], [9.337, 7.694, 13.156], [10.402, 2.798, 11.985], [6.356, 9.006, 6.472], [0.539, 3.223, 8.268], [4.599, 8.04, 8.271], [6.21, 2.412, 11.685], [9.351, 4.35, 10.312], [6.832, 6.632, 12.852], [5.016, 5.669, 6.222], [3.93, 6.607, 8.698], [7.39, 10.008, 10.966], [1.255, 7.36, 9.561], [2.956, 4.843, 12.486], [9.648, 1.973, 6.539], [4.716, 5.544, 7.8], [1.094, 0.811, 10.689], [10.43, 6.488, 9.255], [6.643, 5.344, 6.138], [5.637, 10.237, 9.061], [2.336, 6.854, 8.455], [2.965, 3.714, 7.681], [6.07, 1.26, 8.693], [7.664, 3.097, 11.872], [5.694, 7.682, 12.319], [10.417, 3.417, 6.749], [4.815, 8.59, 6.742], [9.732, 9.234, 12.838], [9.85, 0.458, 8.782], [9.96, 9.493, 11.274], [8.496, 10.172, 13.329], [2.425, 2.209, 12.497], [1.852, 6.964, 11.07], [3.967, 4.629, 5.475], [7.546, 1.38, 8.045], [0.984, 8.976, 9.347], [7.052, 10.223, 12.547], [3.644, 0.997, 6.957], [3.87, 9.921, 6.527], [9.304, 4.615, 6.518], [4.965, 3.242, 12.341], [1.226, 3.705, 5.766], [9.055, 5.813, 9.717], [9.121, 3.788, 11.798], [8.76, 9.914, 6.699], [3.258, 1.998, 5.71], [0.161, 10.205, 9.98], [6.032, 9.082, 13.072], [5.96, 2.129, 10.091], [9.054, 5.06, 12.833], [2.492, 8.862, 15.319], [2.073, 2.758, 8.634], [10.266, 4.862, 19.913], [3.178, 9.163, 23.703], [9.571, 5.601, 18.215], [10.201, 10.026, 20.13], [1.426, 8.049, 23.989], [4.83, 7.488, 21.881], [1.521, 0.146, 21.597], [3.401, 4.731, 20.554], [0.274, 2.28, 19.614], [8.253, 5.458, 21.71], [2.951, 2.22, 19.432], [1.052, 8.885, 18.148], [3.314, 1.15, 21.333], [3.087, 6.402, 21.466], [4.859, 2.503, 21.916], [10.177, 0.136, 25.092], [8.425, 4.233, 25.518], [4.924, 4.233, 25.525], [8.44, 8.021, 21.768], [8.428, 1.427, 25.466], [1.428, 9.487, 25.515], [3.239, 9.943, 19.947], [6.888, 0.144, 18.616], [1.299, 5.338, 21.765], [10.176, 9.163, 23.702], [8.425, 9.485, 25.517], [4.926, 6.676, 25.468], [3.178, 5.383, 25.094], [10.173, 1.386, 23.507], [3.178, 0.132, 25.094], [1.423, 6.677, 25.46], [8.541, 2.532, 21.881], [1.422, 1.429, 25.464], [10.113, 1.183, 21.356], [9.939, 6.281, 21.415], [9.93, 3.636, 17.642], [6.676, 0.134, 25.094], [3.179, 3.913, 23.703], [8.424, 2.798, 23.992], [8.111, 0.204, 21.13], [6.672, 3.914, 23.704], [3.178, 1.386, 23.512], [4.927, 9.484, 25.521], [1.583, 3.954, 20.308], [6.671, 6.637, 23.512], [9.564, 7.274, 19.608], [6.674, 9.165, 23.702], [1.526, 2.589, 21.813], [10.176, 6.635, 23.507], [8.425, 8.049, 23.991], [6.675, 5.382, 25.096], [1.47, 9.111, 20.194], [5.959, 5.23, 20.454], [8.393, 9.097, 19.878], [6.942, 2.218, 16.961], [5.08, 9.68, 19.138], [1.429, 4.235, 25.517], [3.177, 6.636, 23.51], [4.93, 1.427, 25.47], [0.244, 1.233, 17.276], [8.427, 6.674, 25.461], [5.954, 4.581, 18.692], [6.724, 6.759, 21.399], [10.177, 3.911, 23.702], [4.926, 8.046, 23.993], [1.428, 2.797, 23.99], [10.177, 5.383, 25.091], [1.45, 7.838, 21.746], [6.709, 1.677, 21.427], [0.118, 9.452, 15.932], [4.925, 2.796, 23.994], [6.675, 1.388, 23.51], [1.318, 9.81, 15.032], [6.487, 8.265, 19.79], [3.661, 8.025, 16.226], [10.316, 8.616, 17.325], [10.128, 2.213, 18.164], [2.983, 6.232, 18.282], [4.504, 3.396, 17.839], [4.471, 0.874, 17.987], [2.633, 2.201, 16.887], [7.655, 5.355, 18.088], [2.764, 7.22, 19.487], [6.59, 2.54, 19.434], [4.558, 7.426, 15.258], [3.428, 2.88, 14.604], [4.202, 8.877, 17.353], [1.962, 5.114, 18.34], [4.472, 5.952, 18.173], [2.636, 7.003, 16.925], [9.006, 9.174, 17.821], [3.706, 2.156, 18.07], [7.213, 1.635, 18.271], [0.692, 9.611, 13.625], [2.159, 2.346, 15.397], [5.268, 0.278, 20.866], [8.726, 1.648, 18.697], [0.948, 3.095, 15.137], [1.948, 0.722, 15.042], [10.188, 7.142, 16.918]]}, "structure_after_r2SCAN": {"cell_angstrom": [10.5, 10.5, 31.0], "elements": "O Si O Si O O O Si O O Si Si O O Si Si O Si O Si O O O O O O Si O O Si Si O Si O O O O O O O O O Si O Si Si Si Si O O O O O O O O Si Si O O O O Si Si O O Si O O O O Si O O Hf O Hf O O O O O O O Hf Hf O Hf O O O O O O O O O O O Hf O Hf O O O Hf Hf O Hf O Hf O O O O Hf O O O O O Hf Hf Hf O Hf O Hf O O O O O Hf Hf O Hf Hf Hf O Hf O Hf O P O P P P P O O O O O O O O O O O O O P P O P O O O O O", "tags": "1001101011100111000101100011100111001000000110010111100010001011001111101211211111111112221221112222222121112221222121212221111122212112222111221111111111111111111111111111", "positions_angstrom": [[6.169, 1.168, 12.608], [8.084, 5.656, 6.903], [2.458, 1.23, 8.099], [1.328, 2.277, 11.339], [4.063, 5.997, 10.19], [4.621, 7.228, 5.808], [2.115, 3.129, 10.184], [8.967, 0.831, 7.487], [4.209, 7.129, 12.502], [5.858, 7.992, 10.696], [3.465, 3.454, 12.876], [7.81, 8.662, 7.104], [7.625, 8.585, 8.738], [8.458, 6.776, 10.88], [3.223, 6.255, 11.557], [6.58, 9.151, 9.838], [8.011, 5.58, 8.531], [2.859, 3.557, 6.07], [8.404, 7.239, 6.576], [8.446, 6.588, 12.492], [5.014, 1.647, 7.546], [9.349, 7.807, 13.124], [10.447, 2.849, 12.001], [6.356, 9.006, 6.472], [0.539, 3.223, 8.268], [4.599, 8.04, 8.271], [6.206, 2.482, 11.665], [9.338, 4.365, 10.324], [6.868, 6.703, 12.869], [5.016, 5.669, 6.222], [3.93, 6.607, 8.698], [7.346, 10.048, 10.953], [1.252, 7.37, 9.552], [2.884, 4.888, 12.374], [9.648, 1.973, 6.539], [4.716, 5.544, 7.8], [1.097, 0.834, 10.675], [10.43, 6.488, 9.255], [6.643, 5.344, 6.138], [5.637, 10.237, 9.061], [2.336, 6.854, 8.455], [2.965, 3.714, 7.681], [6.07, 1.26, 8.693], [7.689, 3.103, 11.892], [5.701, 7.706, 12.31], [10.417, 3.417, 6.749], [4.815, 8.59, 6.742], [9.648, 9.37, 12.793], [9.85, 0.458, 8.782], [9.893, 9.549, 11.224], [8.396, 10.269, 13.291], [2.519, 2.211, 12.418], [1.863, 7.035, 11.054], [3.967, 4.629, 5.475], [7.546, 1.38, 8.045], [0.984, 8.976, 9.347], [6.96, 10.287, 12.519], [3.644, 0.997, 6.957], [3.87, 9.921, 6.527], [9.304, 4.615, 6.518], [4.979, 3.363, 12.303], [1.226, 3.705, 5.766], [9.052, 5.825, 9.724], [9.14, 3.821, 11.824], [8.76, 9.914, 6.699], [3.258, 1.998, 5.71], [0.17, 10.219, 9.968], [5.974, 9.126, 13.035], [5.97, 2.167, 10.07], [9.072, 5.122, 12.821], [2.185, 10.098, 15.471], [2.073, 2.758, 8.634], [9.671, 5.83, 19.69], [2.613, 10.19, 23.459], [8.944, 6.559, 18.007], [9.659, 11.047, 19.892], [0.861, 9.076, 23.745], [4.266, 8.488, 21.616], [0.972, 1.152, 21.367], [2.84, 5.711, 20.281], [-0.236, 3.271, 19.293], [7.702, 6.446, 21.503], [2.436, 3.137, 19.23], [0.483, 9.804, 17.96], [2.799, 2.104, 21.125], [2.532, 7.379, 21.231], [4.306, 3.498, 21.662], [9.612, 1.163, 24.848], [7.86, 5.261, 25.274], [4.359, 5.26, 25.281], [7.898, 9.01, 21.538], [7.863, 2.455, 25.222], [0.863, 10.515, 25.271], [2.713, 10.887, 19.754], [6.41, 1.069, 18.506], [0.751, 6.334, 21.508], [9.611, 10.191, 23.458], [7.86, 10.513, 25.273], [4.361, 7.704, 25.224], [2.613, 6.41, 24.85], [9.608, 2.414, 23.263], [2.613, 1.16, 24.85], [0.858, 7.705, 25.216], [7.983, 3.548, 21.622], [0.857, 2.456, 25.22], [9.578, 2.212, 21.114], [9.38, 7.27, 21.185], [9.353, 4.643, 17.359], [6.111, 1.161, 24.85], [2.614, 4.941, 23.459], [7.86, 3.825, 23.748], [7.585, 1.193, 20.959], [6.107, 4.942, 23.46], [2.613, 2.414, 23.268], [4.362, 10.512, 25.277], [1.01, 4.943, 20.064], [6.106, 7.664, 23.268], [8.975, 8.247, 19.372], [6.109, 10.192, 23.458], [0.9, 3.596, 21.567], [9.611, 7.663, 23.263], [7.86, 9.076, 23.747], [6.11, 6.41, 24.852], [0.922, 10.115, 19.988], [5.404, 6.188, 20.238], [7.865, 10.106, 19.673], [6.381, 3.015, 16.702], [4.582, 10.596, 19.032], [0.864, 5.263, 25.273], [2.612, 7.664, 23.266], [4.365, 2.455, 25.226], [-0.409, 2.241, 16.941], [7.862, 7.702, 25.217], [5.332, 5.498, 18.495], [6.171, 7.73, 21.168], [9.612, 4.939, 23.458], [4.361, 9.074, 23.749], [0.863, 3.825, 23.746], [9.612, 6.411, 24.847], [0.888, 8.833, 21.512], [6.172, 2.658, 21.202], [-0.374, 10.315, 15.726], [4.36, 3.824, 23.75], [6.11, 2.416, 23.266], [0.88, 10.637, 14.908], [5.994, 9.194, 19.592], [3.234, 8.975, 16.115], [9.755, 9.537, 17.127], [9.551, 3.218, 17.878], [2.402, 7.183, 18.066], [3.892, 4.284, 17.529], [4.055, 1.778, 17.897], [2.141, 2.731, 16.712], [7.031, 6.254, 17.88], [2.207, 8.177, 19.264], [5.99, 3.477, 19.177], [4.02, 8.402, 15.043], [3.246, 3.205, 14.526], [3.884, 9.676, 17.283], [1.352, 6.097, 18.094], [3.877, 6.848, 17.939], [2.118, 8.001, 16.724], [8.461, 10.144, 17.588], [3.202, 3.005, 17.885], [6.663, 2.551, 18.053], [0.533, 9.994, 13.537], [1.823, 3.076, 15.215], [4.731, 1.212, 20.753], [8.165, 2.693, 18.501], [0.915, 4.161, 14.905], [1.138, 1.641, 14.699], [9.604, 8.07, 16.71]]}, "run_times": ["melt and quench of 2 cells with the learned potential PET-MAD, 64 runs (172 atoms): 2,562 to 6,478 s each on 4 vCPUs (AMD EPYC, Intel Xeon).", "r²SCAN relaxation, 127 runs (172 atoms): 106 to 929 s each on 16 vCPUs (AMD EPYC, Intel Xeon).", "HSE06 single point, 4 runs (172 atoms): 365 to 768 s each on 16 vCPUs (AMD EPYC, Intel Xeon)."]}